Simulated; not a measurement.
{"formula": "CoNi3", "space_group": "Pmmm", "property": "surface energy and work function", "of": {"face": "(0 1 2)", "termination": "CoNi3, with CoNi3 at 2.01 Å beneath it as cut"}, "method": {"name": "r²SCAN on a slab", "program": "dft", "known_error": "In our r²SCAN tests on four faces of Fe and Ni, work functions were 0.25 to 1.0 eV too low, and Fe's mean surface energy matched measurement; other magnets' are untested."}, "notes": ["The slab was started in the crystal's magnetic order, and no other was tried at the face.", "The surface stress is rough: in our test on one face of a metal, it went from 0.8 to 1.9 N/m with the mesh and the thickness.", "The moments are sizes, for each element's outermost atoms, however deep those lie. Each is within a sphere whose radius is about 0.4 of its atom's shortest bond, so a change in that bond at the face changes the value by that alone.", "The cut breaks 28.6 Co–Ni (2.45 to 2.47 Å) and 28.6 Ni–Ni (2.44 to 2.47 Å) bonds per nm², for the two new faces together.", "The slab is bare and stoichiometric. A learned potential (PET-OMat) chose its cut and starting positions, from which r²SCAN relaxed it. A reconstruction may have been missed, and no other thickness was tried.", "The remaining notes are on the crystal's structure and ground state.", "r²SCAN puts the magnetic metals Cr, Fe and Co too low in energy beside many of their compounds, so one that has been made can seem unstable, most of all where that element is among its competing phases.", "r²SCAN can give a metal moments that are too large, or that the real one lacks, and can choose the wrong order."], "values": {"surface_energy_J_per_m2": 2.22, "work_function_eV": 4.94, "tensile_surface_stress_averaged_over_directions_N_per_m": 2.1, "outer_atoms_move_out_from_slab_middle_A": {"Ni": -0.02, "Co": -0.06}, "moment_within_spheres_of_topmost_atoms_μB": {"Ni": 0.83, "Co": 2.03}, "their_moment_within_spheres_in_the_crystal_μB": {"Ni": 0.77, "Co": 2.02}}, "structure": {"cell": {"a": 2.443, "b": 3.527, "c": 4.899}, "sites": [["Co", "1a", 0, 0, 0], ["Ni", "1c", 0, 0, 0.5], ["Ni", "2t", 0.5, 0.5, 0.2493]], "relaxed_in": "r²SCAN", "starting_structure": "a calculated one from the Alexandria database", "slab": {"atoms": 24, "thickness_A": 12.1, "surface_cell": {"a": 2.44, "b": 8.59, "gamma": 90.0}}}, "ground_state": {"method": "r²SCAN", "program": "dft", "energy_above_hull_meV_per_atom": 10, "magnetic_order": "ferromagnetic"}, "run_times": {"this_property": ["The learned potential PET-OMat, first guess at the structure, which DFT may not use (4 atoms): 9 s on 4 vCPUs (AMD EPYC).", "The learned potential PET-OMat, screening and relaxations of candidate slabs, 4 runs (at most 96 atoms): from 18 s (1 face) to 85 s (13 faces) on 16 vCPUs (AMD EPYC), summing to 3.0 min.", "r²SCAN relaxation in a fixed cell, 4 runs (spin-polarised, cell with vacuum, 4 steps): from 27 s (12 atoms, 120 k-points) to 62 s (24 atoms, 90 k-points) on 16 vCPUs (AMD EPYC), summing to 3.2 min.", "r²SCAN single point, 8 runs (spin-polarised): from 16 s (4 atoms, 5,152 k-points) to 97 s (24 atoms, 161 k-points, cell with vacuum) on 16 vCPUs (AMD EPYC), summing to 6.7 min.", "Together these used 3.4 vCPU-hours.", "These runs were for 4 cuts of its faces together."]}}